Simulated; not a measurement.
{"formula": "La2Fe4Co13", "space_group": "R3m", "property": "magnetic ground state among collinear orders", "method": {"name": "r²SCAN", "program": "dft", "known_error": "On metals of V to Ni other than oxides and halides in our tests, it told rightly whether a magnet has a net moment or is an antiferromagnet in 82 of 96, made strong magnets' net moments 14% too large on average, and gave moments to 13 of 22 that have no magnetic order. Its competing phases and elements may have used any of our builds. Put on one zero, their energies agreed within 0.13 meV per atom in nine of ten, but about one magnetic run in fifty ended in another state."}, "notes": ["The moments are spins alone, and a site's is that within a sphere whose radius is about 0.4 of its atom's shortest bond.", "A label such as La1 counts that element's sites, in the structure's order.", "Moments that are too large can reverse the polarisation's sign, as they do in iron.", "r²SCAN puts the magnetic metals Cr, Fe and Co too low in energy beside many of their compounds, so one that has been made can seem unstable, most of all where that element is among its competing phases.", "In our tests r²SCAN made most magnetic metals' net moments too large, a few by over half. A weak moment can be several times too large, and even a large one may not be real."], "caution": "Some of these results are doubtful; see the notes after them.", "structure": {"cell": {"a": 8.463, "c": 12.432}, "sites": [["La", "3a", 0, 0, 0], ["La", "3a", 0, 0, 0.3222], ["Fe", "3a", 0, 0, 0.5719], ["Fe", "9b", 0.1702, 0.8298, 0.4962], ["Co", "3a", 0, 0, 0.757], ["Co", "9b", 0.1681, 0.8319, 0.1565], ["Co", "9b", 0.1688, 0.8312, 0.831], ["Co", "18c", -0.0022, 0.2806, 0.6617]], "relaxed_in": "r²SCAN", "starting_structure": "a guess, made by putting other elements into another crystal's structure, and relaxing or resizing it with learned potentials"}, "values": {"magnetic_order": "ferromagnetic", "kind_of_order_is_decided_in_this_method": true, "net_moment_μB_per_formula_unit": 32.44, "magnetisation_T": 1.47, "site_moments_μB": {"La1": -0.29, "La2": -0.29, "Fe1": 3.0, "Fe2": 2.82, "Co1": 1.89, "Co2": 1.92, "Co3": 1.91, "Co4": 1.9}, "spin_polarisation_at_fermi_level_percent": -63, "list_of_orders": [{"order": "parallel spins", "energy_meV_per_magnetic_atom": 0}, {"order": "spins opposed in all of the Co1–Fe1 pairs at 2.30 Å, none of the Co4–Fe2 pairs at 2.42 Å, none of the Co3–Co4 pairs at 2.46 Å and none of the Co1–Fe2 pairs at 2.56 Å", "energy_meV_per_magnetic_atom": 85}, {"order": "spins opposed in none of the Co1–Fe1 pairs at 2.30 Å, none of the Co4–Fe2 pairs at 2.42 Å, none of the Co3–Co4 pairs at 2.46 Å and all of the Co1–Fe2 pairs at 2.56 Å", "energy_meV_per_magnetic_atom": 109}, {"order": "Co opposed to Fe (spins opposed in all of the Co1–Fe1 pairs at 2.30 Å, all of the Co4–Fe2 pairs at 2.42 Å, none of the Co3–Co4 pairs at 2.46 Å and all of the Co1–Fe2 pairs at 2.56 Å)", "energy_meV_per_magnetic_atom": 300}]}, "ground_state": {"method": "r²SCAN", "program": "dft", "energy_above_hull_meV_per_atom": 100}, "notes_on_the_results": {"notes": ["By their coarse meshes of k-points, the list's energies can be several meV off.", "The polarisation is averaged over about 0.1 eV, and is negative since it favours the minority spin.", "The opposed moments on La are too small to count in the order's name, and over 0.5 μB they would make it ferrimagnetic.", "This is the lowest state found from 44 collinear starts. The list's distances and energies, per Fe or Co atom, are from rougher runs with fewer k-points, on the structure relaxed from parallel spins. With the two compared states relaxed and with the full k-points, the best other state lies 80 meV per Fe or Co atom higher. The list leaves out further states, from +167 up."]}}